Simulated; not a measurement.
{"formula": "LaTi2Al20", "space_group": "Fd-3m", "property": "relaxed structure and ground state", "method": {"name": "B3LYP", "program": "dft", "in_general": "The crystal is relaxed with density functional theory in a plane-wave PAW code, using B3LYP, a hybrid functional that was fitted to molecules, with a fifth of exact exchange, with spin. DFT starts from a learned potential's guess (PET-MAD or PET-OMat) where that lies near the starting structure, and from the starting structure too where the guess goes far. A few collinear magnetic orders are tried wherever a moment survives, and the relaxation keeps the starting symmetry unless such an order lowers it. All this is at 0 K, for perfectly ordered crystals, without zero-point energy, spin–orbit coupling, a Hubbard U or long-range dispersion forces. Here r²SCAN relaxes each crystal first and searches its magnetic orders. B3LYP then relaxes it again on a coarser k-mesh, and its energy is corrected to the usual mesh by the change that r²SCAN shows between the two. In HSE06, where we tested it, that leaves an error of about 2 meV per atom in an insulator, and up to 20 in a metal. Where both functionals give a crystal no moments and a gap of over 0.15 eV, and r²SCAN shows that the coarser mesh displaces its structure, that is corrected in the same way."}, "notes": ["B3LYP began from r²SCAN's result, and ran on a coarser k-mesh. Its energy is corrected to the usual mesh by the change that r²SCAN shows between the two, which in a metal leaves it uncertain by 5 to 20 meV per atom."], "structure": {"origin_choice": 2, "cell": {"a": 14.846}, "sites": [["La", "8a", 0.125, 0.125, 0.125], ["Ti", "16d", 0.5, 0.5, 0.5], ["Al", "16c", 0, 0, 0], ["Al", "48f", 0.486, 0.125, 0.125], ["Al", "96g", 0.0594, 0.0594, 0.3248]], "relaxed_in": "B3LYP", "starting_structure": "a measured one from the Crystallography Open Database", "before_relaxation": {"space_group": "Fd-3m", "origin_choice": 2, "cell": {"a": 14.771}, "sites": [["La", "8a", 0.125, 0.125, 0.125], ["Ti", "16d", 0.5, 0.5, 0.5], ["Al", "16c", 0, 0, 0], ["Al", "48f", 0.4871, 0.125, 0.125], ["Al", "96g", 0.0591, 0.0591, 0.3256]]}}, "values": {"volume_Å3_per_atom": 17.78, "density_g_per_cm3": 3.14, "band_gap_eV": 0.0, "magnetic_order": "none"}, "measured": ["Measured at 298 K: a = 14.771 Å (Kangas et al., Journal of Solid State Chemistry, 2012; COD 1562862). The relaxed volume is 1.5% larger. In the measured cell, the relaxed fractional coordinates put every atom within 0.02 Å of its measured place."], "notes_on_the_results": {"notes": ["Relaxed LaTi₂Al₂₀: space group Fd-3m, 46 atoms in the primitive cell, 17.78 Å³ per atom, 3.14 g/cm³", "Neighbours: La has 16 Al (4 at 3.21 and 12 at 3.27 Å). Ti has 12 Al (6 at 2.63 and 6 at 2.89 Å) [icosahedron]. Al1 has 12 Al at 3.16 Å and 2 La at 3.21 Å. Al2 has 2 Ti at 2.63 Å and 10 Al (2 at 2.76 and 8 at 2.92 Å). Al3 has 10 Al at 2.75 to 3.16 Å, 1 Ti at 2.89 Å and 1 La at 3.27 Å.", "Formation energy: −0.312 eV per atom, from double hcp La (space group P6_3/mmc), hcp Ti (space group P6_3/mmc) and fcc Al (space group Fm-3m).", "Magnetism: no moments. No lower state with moments came from a search in r²SCAN, or from a start with high spins in B3LYP.", "r²SCAN had relaxed the crystal to 17.10 Å³ per atom.", "Band gap (B3LYP): none, so it is a metal."]}, "run_times": {"this_calculation": ["The learned potential PET-MAD, first guess at the structure, which DFT may not use (46 atoms): 7 s on 4 vCPUs (AMD EPYC).", "r²SCAN single point, 2 runs (46 atoms, 16 k-points): 11 s and 18 s (spin-polarised) on 4 vCPUs.", "r²SCAN single point, 2 runs (46 atoms, 5×5×5 k-mesh): 7 to 9 s each on 16 vCPUs (AMD EPYC).", "r²SCAN relaxation (46 atoms, 4×4×4 k-mesh, 4 steps): 13 s on 16 vCPUs (AMD EPYC).", "B3LYP single point, 3 runs (46 atoms, 16 k-points): from 2.6 min to 11 min (spin-polarised) on 16 vCPUs, summing to 24 min.", "B3LYP relaxation (46 atoms, 16 k-points, 4 steps): 5.1 min on 16 vCPUs (AMD EPYC).", "Together these used 8.0 vCPU-hours."]}}